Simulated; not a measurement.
{"formula": "ZrCl2", "space_group": "R3m", "property": "relaxed structure and ground state", "method": {"name": "rVV10", "program": "VASP 6.6.1", "in_general": "The crystal is relaxed with density functional theory in VASP, a plane-wave PAW code, using rVV10, a nonlocal van der Waals functional, with spin. DFT starts from a learned potential's guess (PET-MAD or PET-OMat) where that lies near the starting structure, and from the starting structure too where the guess goes far. A few collinear magnetic orders are tried wherever a moment survives, and the relaxation keeps the starting symmetry unless such an order lowers it. All this is at 0 K, for perfectly ordered crystals, without zero-point energy, spin–orbit coupling or a Hubbard U. VASP gives the energies, forces and stresses, and our own optimiser moves the atoms and the cell, with the stress corrected for the finite cutoff."}, "structure": {"cell": {"a": 3.429, "c": 19.326}, "sites": [["Zr", "3a", 0, 0, 0], ["Cl", "3a", 0, 0, 0.2435], ["Cl", "3a", 0, 0, 0.4232]], "relaxed_in": "rVV10", "starting_structure": "a measured one from the Crystallography Open Database", "before_relaxation": {"space_group": "R3m", "cell": {"a": 3.382, "c": 19.38}, "sites": [["Zr", "3a", 0, 0, 0], ["Cl", "3a", 0, 0, 0.246], ["Cl", "3a", 0, 0, 0.421]]}}, "values": {"volume_Å3_per_atom": 21.86, "density_g_per_cm3": 4.1, "formation_energy_eV_per_atom": -1.858, "band_gap_eV": 0.8, "least_direct_gap_eV": 1.41, "magnetic_order": "none"}, "measured": ["Measured at an unlisted temperature: a = 3.382 Å and c = 19.380 Å (Vestnik Moskovskogo Universiteta, Khimiya 14, 67, 1973; COD 1530902). The relaxed volume is 2.5% larger. In the measured cell, the relaxed fractional coordinates put every atom within 0.05 Å of its measured place."], "notes_on_the_results": {"notes": ["Relaxed ZrCl₂: space group R3m, 3 atoms in the primitive cell, 21.86 Å³ per atom, 4.10 g/cm³", "Neighbours: Zr has 6 Cl at 2.63 Å and 6 Zr at 3.43 Å [ZrCl₆ trigonal prism]. Cl1 has 3 Zr at 2.63 Å. Cl2 has 3 Zr at 2.63 Å.", "The strongest bonds, judged by their lengths, form layers, and the shortest contact between those is Cl–Cl at 3.57 Å.", "Formation energy: −1.858 eV per atom, from hcp Zr (space group P6_3/mmc) and Cl₂ molecules.", "Magnetism: no moments. No lower state came from starting with parallel or opposed spins.", "Band gap (rVV10): 0.80 eV, indirect, from a point near k = (0.33, 0.34, 0.5) to a point near k = (0.12, 0.12, 0). The least direct gap is 1.41 eV, at the zone-boundary point k = (0, 0, 1.5). Here k is in the reciprocal axes of the conventional cell."]}, "run_times": {"this_calculation": ["VASP, rVV10 single point, 5 runs: from 13 s (3 atoms, 196 k-points, light settings) to 42 s (6 atoms, 100 k-points, spin-polarised, light settings) on 16 vCPUs, summing to 1.8 min.", "The learned potential PET-OMat, finite-difference Hessian to precondition DFT's relaxation, 2 runs (3 atoms): 10 to 12 s each on 4 vCPUs (AMD EPYC).", "VASP, rVV10 relaxation, 2 runs (3 atoms): 55 s (432 k-points, 3 steps) and 78 s (196 k-points, 5 steps) on 16 vCPUs.", "VASP, rVV10 single point with band energies (3 atoms, 432 k-points, bands at 256 k-points): 43 s on 16 vCPUs (AMD EPYC).", "Together these used 77 vCPU-minutes."]}}